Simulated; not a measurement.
{"formula": "La6Si2BiTe3", "space_group": "C2/m", "property": "orbital make-up of the electronic states", "method": {"name": "r²SCAN+rVV10, with Löwdin's projections of the states", "program": "our DFT code", "known_error": "In our tests on 61 crystals, our DFT code and VASP agreed within 0.05 eV on a centre and 1 point on a share nine times in ten, but another choice of orbitals often changes a share by 10 to 60% of itself, and typically moves a centre by 0.1 eV, or by 0.3 for an early metal's d and 0.7 for a metal's p."}, "notes": ["Our DFT code projects the states on free atoms' orbitals, made orthogonal by Löwdin's method, and our own script averages over energy, so counts and shares are approximate.", "A shell's centre is the mean energy of the middle 80% of its filled states, over all its element's atoms, and its marks are the means around their 10% and 90% points. Its count includes its share of the bonds, so a formally empty shell has one too.", "Densities of states are of both spins, and are converged to about 5%, except beside narrow peaks and in dips. Those at the Fermi level are averaged over about 0.1 eV, so beside a steep edge they take in its tail.", "The rest of the states lies in shells that aren't named, such as most elements' outer s, or in no orbital, as between the atoms. Most metals' empty p shells aren't projected on, so their neighbours' counts and shares take in part of that weight.", "The d shell of La is wide enough to take in part of the neighbours' states, so its weight in the filled states and at the Fermi level can be too high.", "The f shell of La is empty in the free atom, so its count is mixed in from other states, and its weight in the filled states and at the Fermi level depends much on the projection.", "These states are calculated without spin–orbit coupling, which would split Bi 6p and Te 5p."], "values": {"filled_shells": {"La 5d": {"electrons_per_atom": 2.0, "centre_eV": null, "lower_mark_eV": null, "upper_mark_eV": -0.8}, "La 4f": {"electrons_per_atom": 0.1, "centre_eV": -1.76, "lower_mark_eV": -4.5, "upper_mark_eV": -0.6}, "Si 3p": {"electrons_per_atom": 3.1, "centre_eV": -1.22, "lower_mark_eV": -1.9, "upper_mark_eV": -0.9}, "Bi 6s": {"electrons_per_atom": 1.5, "centre_eV": -10.61, "lower_mark_eV": -10.7, "upper_mark_eV": -10.5}, "Bi 6p": {"electrons_per_atom": 3.6, "centre_eV": -2.04, "lower_mark_eV": -3.1, "upper_mark_eV": -1.4}, "Te 5s": {"electrons_per_atom": 1.6, "centre_eV": -11.68, "lower_mark_eV": -11.9, "upper_mark_eV": -11.5}, "Te 5p": {"electrons_per_atom": 4.5, "centre_eV": -3.42, "lower_mark_eV": -4.1, "upper_mark_eV": -2.4}}, "states_at_the_fermi_level_per_eV_per_atom": 0.24, "mean_states_per_eV_per_atom_in_ranges_from_the_fermi_level": {"−1.5 to 0 eV": 0.65, "−0.3 to 0 eV": 0.19, "0 to 0.3 eV": 0.36, "0 to 1.5 eV": 0.68}, "shares_at_the_fermi_level_percent": {"La 5d": 75, "La 4f": 8, "Si 3p": 6, "Te 5p": 4, "Bi 6p": 2, "the rest": 4}, "states_at_the_fermi_level_per_eV_per_atom_of_its_element": {"La 5d": 0.37, "La 4f": 0.041, "Si 3p": 0.086, "Bi 6s": 0.001, "Bi 6p": 0.067, "Te 5s": 0.001, "Te 5p": 0.044}}, "structure": {"cell": {"a": 19.871, "b": 4.52, "c": 9.172, "beta": 103.74}, "sites": [["La", "4i", 0.1686, 0, 0.1064], ["La", "4i", 0.173, 0, 0.5694], ["La", "4i", 0.4901, 0, 0.7459], ["Si", "4i", 0.3326, 0, 0.6656], ["Bi", "2a", 0, 0, 0], ["Te", "2c", 0, 0, 0.5], ["Te", "4i", 0.3369, 0, 0.1663]], "relaxed_in": "r²SCAN+rVV10", "starting_structure": "a calculated one from the Alexandria database"}, "ground_state": {"method": "r²SCAN+rVV10", "program": "our DFT code", "energy_above_hull_meV_per_atom": 14, "magnetic_order": "none"}, "notes_on_the_results": {"notes": ["Part of La 5d lies far down, among the s bands, which pull its lower mark down to −7.1 eV, and can pull its centre too, which comes out at −2.41 eV, so neither is given as a value.", "Energies are from the Fermi level, and states are counted down to −12 eV, or −17 for La 5d, Si 3p, Bi 6s, Bi 6p, Te 5s and Te 5p. A shell may have gaps between its marks, so its centre is a mean and needn't be a level. Weight in a distant band can pull a mark far out, and the centre too.", "Within 1.5 eV of the Fermi level the density of states, per eV and atom and averaged over about 0.1 eV, is highest (1.80) at −1.10 eV. It stays above half of that from −1.58 to −0.88 eV, which reaches beyond those 1.5 eV. Within 1.5 eV of the Fermi level it is lowest (0.057) at −0.55 eV."]}, "run_times": {"this_property": ["Our DFT code, r²SCAN+rVV10 single point with density of states (12 atoms, 256 k-points, 1,800-point k-mesh for the density of states): 1.9 min on 16 vCPUs (AMD EPYC)."]}}